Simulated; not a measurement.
{"formula": "BaLaAgCl6", "space_group": "P-31c", "property": "band gap", "method": {"name": "HSE06, without phonons or spin–orbit coupling, but for the values that name the coupling", "program": "dft"}, "notes": ["HSE06's band edges were sought on its k-mesh, at points where the ground state's bands lie at or near their edges, and where its own levels pointed to a narrower gap. So a place that symmetry doesn't fix is usually taken from those bands, and is only rough.", "The change that spin–orbit coupling makes to the gap is from HSE06 made self-consistent with it.", "Coordinates of k are in the reciprocal axes of the conventional cell."], "structure": {"cell": {"a": 6.983, "c": 13.551}, "sites": [["Ag", "2c", "1/3", "2/3", 0.25], ["Ba", "2b", 0, 0, 0], ["La", "2d", "2/3", "1/3", 0.25], ["Cl", "12i", -0.0053, 0.3541, 0.631]], "relaxed_in": "r²SCAN+rVV10", "starting_structure": "a calculated one from the Alexandria database"}, "values": {"band_gap_eV": 5.29, "gap_type": "indirect, but nearly direct", "valence_top_at": "near k = (0.67, −0.33, 0.44)", "conduction_bottom_at": "Γ", "least_direct_gap_eV": 5.3, "least_direct_gap_at": "Γ", "band_gap_with_spin_orbit_eV": 5.27, "gap_type_with_spin_orbit": "direct", "valence_top_with_spin_orbit_at": "Γ", "least_direct_gap_with_spin_orbit_eV": 5.27}, "ground_state": {"method": "r²SCAN+rVV10", "program": "dft", "energy_above_hull_meV_per_atom": 118, "band_gap_eV": 3.86, "magnetic_order": "none"}, "notes_on_the_results": {"on_the_method": {"known_error": "In our tests on ten ionic halides to which it gave 4 to 6 eV, HSE06 was 1.1 to 2.6 eV narrower than the measured band gap."}}, "run_times": {"this_property": ["HSE06 single point with band energies (18 atoms, 12 k-points, bands at 3 k-points): 19 s on 16 vCPUs (AMD EPYC).", "r²SCAN+SOC single point with band energies (18 atoms, 12 k-points, with a search for the band edges over many further k-points): 41 s on 16 vCPUs (Intel Xeon).", "HSE06+SOC single point with band energies (18 atoms, 12 k-points, bands at 1 k-point): 2.2 min on 32 vCPUs (Intel Xeon).", "r²SCAN single point, 2 runs (18 atoms): 22 s (32 k-points) and 37 s (75 k-points) on 4 vCPUs (Intel Xeon).", "r²SCAN single point with band energies (18 atoms, 32 k-points, bands at 30 k-points): 14 s on 16 vCPUs (Intel Xeon).", "r²SCAN single point with band energies (18 atoms, 32 k-points, bands at 16 k-points): 59 s on 4 vCPUs (Intel Xeon).", "Together these used 98 vCPU-minutes."]}}